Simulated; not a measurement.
{"formula": "Ni8CuB2", "space_group": "C2/m", "property": "orbital make-up of the electronic states", "method": {"name": "r²SCAN, with Löwdin's projections of the states", "program": "our DFT code", "known_error": "In our tests on 61 crystals, our DFT code and VASP agreed within 0.05 eV on a centre and 1 point on a share nine times in ten, but another choice of orbitals often changes a share by 10 to 60% of itself, and typically moves a centre by 0.1 eV, or by 0.3 for an early metal's d and 0.7 for a metal's p."}, "notes": ["Our DFT code projects the states on free atoms' orbitals, made orthogonal by Löwdin's method, and our own script averages over energy, so counts and shares are approximate.", "A shell's centre is the mean energy of the middle 80% of its filled states, over all its element's atoms, and its marks are the means around their 10% and 90% points. Its count includes its share of the bonds, so a formally empty shell has one too.", "Energies are from the Fermi level, and states are counted down to −12 eV, or −17 for B 2p. A shell may have gaps between its marks, so its centre is a mean and needn't be a level. Weight in a distant band can pull a mark far out, and the centre too.", "Densities of states are of both spins, and are converged to about 5%, except beside narrow peaks and in dips. Those at the Fermi level are averaged over about 0.1 eV, so beside a steep edge they take in its tail.", "The rest of the states lies in shells that aren't named, such as most elements' outer s, or in no orbital, as between the atoms. Most metals' empty p shells aren't projected on, so their neighbours' counts and shares take in part of that weight."], "caution": "The crystal's structure or ground state is in some doubt; see the notes after the results.", "structure": {"cell": {"a": 6.249, "b": 9.206, "c": 3.893, "beta": 104.94}, "sites": [["Ni", "4g", 0, 0.2534, 0], ["Ni", "4i", 0.3933, 0, 0.2022], ["Ni", "8j", 0.2007, 0.1296, 0.5885], ["Cu", "2a", 0, 0, 0], ["B", "4h", 0, 0.3155, 0.5]], "relaxed_in": "r²SCAN", "starting_structure": "a calculated one from the Alexandria database"}, "values": {"filled_shells": {"Ni 3d": {"electrons_per_atom": 8.8, "centre_eV": -1.93, "lower_mark_eV": -4.1, "upper_mark_eV": -0.4}, "Cu 3d": {"electrons_per_atom": 9.7, "centre_eV": -2.93, "lower_mark_eV": -4.1, "upper_mark_eV": -1.1}, "B 2p": {"electrons_per_atom": 2.8, "centre_eV": -4.74, "lower_mark_eV": -6.6, "upper_mark_eV": -2.1}}, "states_at_the_fermi_level_per_eV_per_atom": 0.94, "mean_states_per_eV_per_atom_in_ranges_from_the_fermi_level": {"−1.5 to 0 eV": 1.96, "−0.3 to 0 eV": 1.36, "0 to 0.3 eV": 0.6, "0 to 1.5 eV": 0.42}, "shares_at_the_fermi_level_percent": {"Ni 3d": 87, "B 2p": 3, "Cu 3d": 3, "the rest": 7}, "states_at_the_fermi_level_per_eV_per_atom_of_its_element": {"Ni 3d": 1.12, "Cu 3d": 0.29, "B 2p": 0.17}}, "ground_state": {"method": "r²SCAN", "program": "our DFT code", "energy_above_hull_meV_per_atom": 107, "magnetic_order": "ferromagnetic", "kind_of_order_is_decided_in_this_method": false}, "notes_on_the_results": {"notes": ["Within 1.5 eV of the Fermi level the density of states, per eV and atom and averaged over about 0.1 eV, is highest (2.53) at −0.65 eV. Within 1.5 eV of the Fermi level it is lowest (0.30) at +1.15 eV.", "The remaining notes are on the crystal's structure and ground state.", "The magnetic order is undecided, since the lowest states are too close to rank with confidence. DFT often gives a metal weak moments that the real one lacks, so this one's may not be real."]}, "run_times": {"this_property": ["Our DFT code, r²SCAN single point with density of states (11 atoms, 490 k-points, 3,042-point k-mesh for the density of states, spin-polarised): 4.1 min on 16 vCPUs (Intel Xeon)."]}}